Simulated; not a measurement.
{"formula": "ZnInGaSe3S", "space_group": "P1", "property": "phonon spectrum", "method": {"name": "harmonic phonons by finite displacements in r²SCAN+rVV10", "program": "The DFT code for the forces and phonopy 4.13 for the dynamical matrices, with our own scripts for the force constants, their interpolation and the sums", "known_error": "In our tests of r²SCAN on insulators without moments, the highest optical frequency at Γ, without any longitudinal shift, was typically 1.3% from the measured one (91 crystals) and the entropy at 298 K 1.2% (62), with nine in ten within about 6 and 4%, but one soft polar mode was 30% too low. Those tests had phonopy's usual interpolation, and not this one, which hasn't been tested against measurement. It's least sure for the softest sound waves, which it can make too stiff or too soft, and so for the displacements, above all in layers, chains or molecules."}, "notes": ["The force constants are from frozen waves at 8 distinct wavevectors, on a superlattice that is at least 11 Å across.", "The LO–TO splitting is from Born charges and ε∞ found by perturbation theory with r²SCAN.", "The optical frequencies at Γ are without the shift of the longitudinal modes.", "The sums over the modes are given whether or not the crystal survives to each temperature, and leave out anharmonicity and thermal expansion.", "An instability between the calculated wavevectors could be missed, as could a weak one to a uniform strain.", "The Debye temperature is that of a Debye spectrum with the same mean frequency, and can lie far from the usual one, which rests on the sound waves.", "Wavevectors q are in the reciprocal axes of the conventional cell.", "The remaining notes are on the crystal's structure and ground state.", "The gap in r²SCAN+rVV10 is typically 20 to 30% too narrow, by our tests."], "structure": {"cell": {"a": 5.647, "b": 5.648, "c": 6.715, "alpha": 65.14, "beta": 65.15, "gamma": 89.31}, "sites": [["Zn", "1a", 0, 0, 0], ["In", "1a", 0.5076, 0.4884, 0.004], ["Ga", "1a", 0.7571, 0.2443, 0.5103], ["Se", "1a", 0.1151, 0.0817, 0.2824], ["Se", "1a", 0.3762, 0.8862, 0.725], ["Se", "1a", 0.6166, 0.6255, 0.2828], ["S", "1a", 0.8935, 0.3619, 0.739]], "relaxed_in": "r²SCAN+rVV10", "starting_structure": "a calculated one from the Open Quantum Materials Database"}, "values": {"has_imaginary_modes": false, "highest_frequency_cm-1": 352, "optical_frequencies_at_gamma_cm-1": [74, 80, 82, 96, 102, 127, 159, 191, 195, 206, 209, 212, 224, 230, 248, 253, 312, 330], "highest_longitudinal_frequency_at_gamma_cm-1": 352, "frequencies_at_zone_boundary_cm-1": {"q = (1/2, 1/2, 1/2)": [41, 50, 60, 67, 71, 74, 88, 96, 142, 174, 184, 193, 198, 209, 213, 227, 236, 259, 260, 310, 335], "q = (1/2, 0, 1/2)": [42, 60, 70, 75, 82, 86, 87, 102, 123, 157, 177, 198, 201, 208, 219, 224, 230, 256, 263, 317, 342], "q = (1/2, 1/2, 0)": [42, 50, 57, 59, 67, 84, 86, 108, 129, 167, 191, 194, 206, 213, 219, 221, 231, 251, 256, 319, 334], "q = (0, 1/2, 1/2)": [42, 59, 70, 77, 80, 85, 88, 99, 123, 163, 171, 198, 202, 209, 219, 220, 231, 258, 263, 316, 343], "q = (1/2, 0, 0)": [46, 61, 67, 74, 81, 82, 90, 100, 124, 160, 174, 190, 207, 213, 220, 226, 233, 252, 264, 321, 333], "q = (0, 1/2, 0)": [46, 61, 65, 73, 81, 83, 95, 97, 125, 161, 170, 195, 207, 211, 220, 226, 233, 250, 267, 319, 334], "q = (0, 0, 1/2)": [56, 57, 65, 71, 74, 81, 86, 92, 113, 151, 192, 196, 206, 209, 216, 226, 245, 257, 266, 312, 342]}, "dispersion_cm-1": {"(ζ, 0, 0)": {"ζ = 0": [0, 0, 0, 75, 81, 83, 96, 102, 128, 160, 191, 197, 207, 211, 218, 224, 238, 250, 264, 322, 331], "ζ = 1/8*": [17, 22, 29, 76, 79, 84, 95, 100, 128, 160, 191, 196, 205, 212, 220, 224, 237, 250, 264, 322, 331], "ζ = 1/4*": [32, 41, 55, 74, 76, 87, 92, 98, 126, 159, 187, 192, 205, 212, 221, 224, 236, 251, 263, 322, 332], "ζ = 3/8*": [42, 55, 68, 73, 76, 87, 90, 99, 125, 159, 179, 191, 207, 213, 220, 225, 234, 252, 263, 321, 333], "ζ = 1/2": [46, 61, 67, 74, 81, 82, 90, 100, 124, 160, 174, 190, 207, 213, 220, 226, 233, 252, 264, 321, 333]}, "(0, ζ, 0)": {"ζ = 0": [0, 0, 0, 75, 81, 84, 96, 102, 129, 159, 194, 195, 207, 211, 214, 228, 237, 250, 266, 319, 331], "ζ = 1/8*": [17, 22, 30, 75, 80, 84, 95, 100, 128, 159, 191, 197, 203, 212, 217, 228, 236, 250, 266, 319, 332], "ζ = 1/4*": [32, 41, 55, 71, 79, 86, 92, 98, 127, 159, 185, 197, 202, 212, 221, 226, 235, 251, 266, 319, 333], "ζ = 3/8*": [42, 55, 66, 71, 79, 86, 92, 98, 126, 159, 176, 195, 205, 212, 222, 225, 233, 251, 267, 319, 334], "ζ = 1/2": [46, 61, 65, 73, 81, 83, 95, 97, 125, 161, 170, 195, 207, 211, 220, 226, 233, 250, 267, 319, 334]}, "(0, 0, ζ)": {"ζ = 0": [0, 0, 0, 74, 81, 83, 96, 102, 131, 160, 191, 195, 207, 211, 219, 225, 240, 253, 259, 312, 344], "ζ = 1/8*": [19, 19, 28, 75, 80, 82, 94, 100, 128, 160, 192, 196, 204, 212, 218, 225, 241, 253, 260, 312, 343], "ζ = 1/4*": [36, 36, 54, 74, 76, 81, 89, 96, 123, 158, 193, 197, 202, 211, 219, 225, 243, 255, 262, 312, 343], "ζ = 3/8*": [49, 50, 67, 74, 76, 79, 83, 92, 117, 154, 193, 197, 204, 209, 218, 225, 245, 256, 265, 312, 343], "ζ = 1/2": [56, 57, 65, 71, 74, 81, 86, 92, 113, 151, 192, 196, 206, 209, 216, 226, 245, 257, 266, 312, 342]}}, "density_of_states": {"bin_width_cm-1": 20, "percent_of_modes": [0, 2, 9, 13, 13, 1, 4, 2, 4, 8, 13, 10, 6, 4, 0, 4, 4, 1]}, "mean_frequency_cm-1": 167, "mean_frequency_by_element_cm-1": {"Zn": 146, "In": 127, "Ga": 179, "Se": 154, "S": 255}, "debye_temperature_of_the_mean_frequency_K": 320, "widest_gap_cm-1": 42, "branch_groups": [{"branches": 9, "range_cm-1": [0, 142], "kinetic_energy_percent": {"Se": 43, "In": 21, "Zn": 16, "Ga": 14}}, {"branches": 10, "range_cm-1": [151, 268], "kinetic_energy_percent": {"Se": 51, "Ga": 15, "Zn": 15, "In": 10}}, {"branches": 2, "range_cm-1": [310, 352], "kinetic_energy_percent": {"S": 81, "Ga": 11}}], "zero_point_energy_meV_per_atom": 31.0, "vibrational_free_energy_meV_per_atom": {"50 K": 30, "100 K": 25, "200 K": 4, "298 K": -27, "600 K": -167, "1000 K": -412}, "vibrational_entropy_J_per_K_mol_atoms": {"50 K": 5.0, "100 K": 13.2, "200 K": 26.4, "298 K": 35.4, "600 K": 52.3, "1000 K": 64.9}, "isochoric_heat_capacity_J_per_K_mol_atoms": {"50 K": 8.2, "100 K": 15.8, "200 K": 21.7, "298 K": 23.3, "600 K": 24.5, "1000 K": 24.8}, "isochoric_specific_heat_at_298_K_J_per_g_K": 0.315, "mean_on_site_force_constant_N_per_m": {"Zn": 101, "In": 151, "Ga": 166, "Se": 133, "S": 139}, "rms_displacement_along_one_axis_at_298_K_Å": {"Zn": 0.115, "In": 0.108, "Ga": 0.108, "Se": 0.105, "S": 0.107}, "rms_displacement_along_one_axis_at_0_K_Å": {"Zn": 0.049, "In": 0.041, "Ga": 0.045, "Se": 0.044, "S": 0.053}, "rms_displacement_by_axis_at_298_K_Å": {"Zn": {"a": 0.114, "b": 0.115, "c": 0.115}, "In": {"a": 0.106, "b": 0.105, "c": 0.109}, "Ga": {"a": 0.113, "b": 0.112, "c": 0.102}, "Se": {"a": 0.106, "b": 0.105, "c": 0.105}, "S": {"a": 0.106, "b": 0.109, "c": 0.102}}}, "ground_state": {"method": "r²SCAN+rVV10", "program": "dft", "energy_above_hull_meV_per_atom": 12, "magnetic_order": "none"}, "notes_on_the_results": {"notes": ["For the interpolation, each force constant, apart from the dipoles' part, which is summed by Ewald's method, is shared among its pair's periodic images, with weights that fall as the seventh power of their distance, and the shares are then adjusted to meet Born and Huang's conditions of rotational invariance and zero stress. That leaves the modes at the superlattice's own wavevectors as they were calculated.", "The zone's boundary is listed only where a wave doubles the cell. The softest mode there has 45% of its kinetic energy on Se, 25% on In, 16% on Ga and 12% on Zn.", "The dispersion's lines are in the reciprocal axes of the conventional cell, and run from Γ up to the wave that doubles the primitive cell. A point with * is interpolated, which is least sure for the lowest branches, and can make a real mode imaginary, or an imaginary one real. At ζ = 0 the longitudinal modes have their shift for that direction."]}, "run_times": {"this_property": ["r²SCAN+rVV10 single point, 190 runs: from 6 s (7 atoms, 192 k-points) to 31 s (14 atoms, 96 k-points) on 16 vCPUs, summing to 53 min.", "r²SCAN DFPT permittivity and Born charges with their ground state (7 atoms, 100 k-points, further k-points of its own for the field's response): 54 s on 16 vCPUs (AMD EPYC).", "phonopy, phonon spectrum and thermal properties from given force constants (7 atoms): 3 s on 4 vCPUs (AMD EPYC).", "phonopy, phonon spectrum and thermal properties from given force constants (7 atoms): 12 s on 1 vCPU (Intel Xeon).", "phonopy, phonon density of states from given force constants (7 atoms): 5 s on 1 vCPU (Intel Xeon).", "phonopy, phonon dispersion from given force constants (7 atoms): 1 s on 1 vCPU (Intel Xeon).", "Together these used 14 vCPU-hours."]}}